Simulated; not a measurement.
{"formula": "Mg2Pd5ZnSi2", "space_group": "P4/mbm", "property": "optical response and colour of a metal", "method": {"name": "r²SCAN", "program": "dft", "known_error": "In our tests on 21 metals, its reflectance near 633 nm missed the measured one by 4 percentage points in the median, but by 19 to 28 in copper, TiN and AuAl₂, and in an earlier test by 38 in VN."}, "notes": ["The spectrum is that of independent particles, without local fields or spin–orbit coupling. The free electrons' damping isn't calculated, but taken as 0.1 eV. The transitions between bands are smeared by 0.1 eV, and their lifetimes, which would smooth peaks and dips, are left out.", "A reflectance is a flat surface's at normal incidence, and the colour is that of its mirror reflection in daylight. They and ε are means over polarisations. The film is free-standing and has that mean ε, and the sunlight is AM1.5G. The sphere is far smaller than the wavelength, and a value for a range is a mean over photon energy.", "The lowest plasmon is taken as the first energy at which ε₁ rises through zero with an ε₂ under 2, or under 5 if that zero is sharp. The strongest peak of energy loss can lie far higher. Over 8 eV ε₁ often grazes zero, so the plasmon can be many eV wide, and another zero could have counted. Its energy hasn't been tested against measurement."], "values": {"unscreened_plasma_energy_of_free_electrons_eV": 4.36, "least_unscreened_plasma_energy_over_polarisations_eV": 3.72, "polarisation_of_plasmon_and_onset": "along c", "lowest_plasmon_eV": 17.28, "interband_onset_eV": null, "reflectance_percent": {"450 nm": 44, "550 nm": 51, "633 nm": 60, "650 nm": 62}, "permittivity_at_633_nm": {"ε1": -6.5, "ε2": 9.6}, "interband_ε2": {"0.5 eV": 90, "0.75 eV": 48, "1 eV": 34, "1.25 eV": 28, "1.5 eV": 17, "2 eV": 9.5, "3 eV": 9.3, "5 eV": 5.4}, "plasmonic_quality_−ε1/ε2_at_633_nm": 0.67, "colour_CIELAB": {"L*": 77, "a*": 4, "b*": 7, "C*": 8}, "sunlight_absorbed_by_an_opaque_piece_percent": 35, "daylight_through_a_10_nm_film_percent": 40, "width_of_hyperbolic_range_eV": 0.0, "absorption_of_a_small_sphere_in_water_um2_per_um3": {"400 to 700 nm": 26, "700 to 1350 nm": 4.6}, "mean_interband_ε2_from_800_to_2500_nm": 39}, "structure": {"cell": {"a": 9.583, "c": 3.363}, "sites": [["Mg", "4g", 0.1701, 0.6701, 0], ["Pd", "2c", 0, 0.5, 0.5], ["Pd", "8j", 0.0736, 0.2023, 0.5], ["Zn", "2a", 0, 0, 0], ["Si", "4g", 0.3693, 0.8693, 0]], "relaxed_in": "r²SCAN", "starting_structure": "a calculated one from the Alexandria database"}, "ground_state": {"method": "r²SCAN", "program": "dft", "energy_above_hull_meV_per_atom": 70, "magnetic_order": "none"}, "notes_on_the_results": {"notes": ["The free electrons' plasma energy is 4.36 eV (3.7 across c and 5.4 along c). The plasmon is given for light polarised along c, where the crystal conducts best. That polarisation's ε₁ first rises through zero at 5.04 eV, but with an ε₂ of 5.0 that is too damped to count as a plasmon. With such a loss a zero counts only if its width is under a fifth of its energy, and this one's width is 3.33 eV. The lowest zero that is sharp, or has little loss, is the plasmon at 17.28 eV.", "For light polarised along c, the ε₂ of the transitions between bands is already over 1 at 0.3 eV, the lowest energy that is looked at, so no onset is given. A clear window, in which it stays under 1 just above the plasmon, is looked for only where the plasmon lies under 5 eV.", "At 633 nm, by axis, ε is −4.9 + 10i across c and −9.5 + 8.5i along c. Depending on the polarisation, it reflects 55% across c and 69% along c, a contrast of 14 points.", "The absorption of a small sphere of it in water has no strong, clear peak between 0.5 and 5 eV, but rises to 66 μm² per μm³ by 5 eV. The sphere's plasmon needs ε₁ near −3.5 and a small ε₂.", "From 3.63 eV to 4.63 eV, ε₁ is negative for one polarisation and positive for another, and that is the widest of several such stretches. But to count as hyperbolic it has to be larger in size than ε₂ in both, and no such range is 0.05 eV wide. Within that stretch it comes nearest at 4.04 eV, where ε is 1.2 + 6.7i across c and −3.4 + 5.9i along c."]}, "run_times": {"this_property": ["r²SCAN single point with independent-particle optics (20 atoms, 224 k-points, 112-point k-mesh for the optics, 277 bands, k·p interpolation between the k-points): 6.5 min on 4 vCPUs (Intel Xeon)."]}}